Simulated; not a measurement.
{"formula": "Y2Au4Zn3", "space_group": "Cmce", "property": "relaxed structure and formation energy", "method": {"name": "r²SCAN", "program": "our DFT code", "known_error": "On alloys and other crystals with few anions or none in our tests, it missed measured formation enthalpies by 0.05 eV per atom and volumes by 1.5% on average. Its competing phases and elements may have used any of our builds. Put on one zero, their energies agreed within 0.13 meV per atom in nine of ten, but about one magnetic run in fifty ended in another state."}, "notes": ["A learned potential took the relaxation's first steps, and DFT finished it. No distortion of lower symmetry was looked for, except any that an order of spins or orbitals brings, so the crystal may be unstable against one.", "The values with spin–orbit coupling rest on a further run, with no atom moved. All the others leave it out. In our tests on six compounds, our DFT code and VASP differed by 0.01 eV per atom on average in the coupling's effect on the formation energy.", "The hull is built from a list of measured and predicted phases of these elements, in the same method. Most of those were relaxed by a learned potential and then loosely by DFT, which in a few left the potential's cell as it was.", "In our tests the cohesive energies of 22 transition metals missed by 0.4 eV per atom on average, and a compound carries its elements' errors in proportion.", "The states at the Fermi level are averaged over about 0.1 eV.", "A label such as Au1 counts that element's sites, in the structure's order.", "The formation energy is relative to hcp Y (ferromagnetic in r²SCAN, unlike the real metal; the moments lower that metal by about 40 meV per Y atom), fcc Au and hcp Zn.", "Our list of phases has no other structure of this formula, so none was compared."], "values": {"formation_energy_eV_per_atom": -0.631, "energy_above_hull_meV_per_atom": 34, "cohesive_energy_eV_per_atom": 3.56, "band_gap_eV": 0.0, "states_at_fermi_level_per_eV_per_atom": 0.46, "unenhanced_sommerfeld_coefficient_mJ_per_K2_per_mol_of_atoms": 1.09, "density_g_per_cm3": 11.28, "volume_Å3_per_atom": 19.0, "magnetic_order": "none", "formation_energy_with_spin_orbit_eV_per_atom": -0.654, "band_gap_with_spin_orbit_eV": 0.0, "states_at_fermi_level_with_spin_orbit_per_eV_per_atom": 0.46, "dimensions_of_bonding": 3, "is_polar": false, "nearest_neighbours_Å": {"Au–Zn": 2.56, "Y–Au": 3.05}, "neighbours": {"Y": "8 Au at 3.05 to 3.25 Å, 7 Zn at 3.14 to 3.72 Å and 3 Y (1 at 3.72 and 2 at 3.83 Å)", "Au1": "3 Zn (2 at 2.56 and 1 at 2.64 Å), 2 Au at 2.81 Å and 4 Y (2 at 3.15 and 2 at 3.18 Å)", "Au2": "5 Zn (2 at 2.65, 2 at 2.71 and 1 at 2.83 Å) and 4 Y (2 at 3.05, 1 at 3.23 and 1 at 3.25 Å)", "Zn1": "6 Au (4 at 2.56 and 2 at 2.83 Å) and 4 Y at 3.37 Å", "Zn2": "5 Au (1 at 2.64, 2 at 2.65 and 2 at 2.71 Å), 2 Zn at 2.81 Å and 4 Y (2 at 3.14 and 2 at 3.47 Å)"}, "lowest_mixture_of_other_formulas": [{"formula": "YAu2Zn3", "space_group": "P6/mmm", "share_of_atoms": 0.667, "formation_energy_eV_per_atom": -0.538, "structure_is_from": "OQMD"}, {"formula": "YAu2", "space_group": "I4/mmm", "share_of_atoms": 0.333, "formation_energy_eV_per_atom": -0.919, "structure_is_from": "the Materials Project"}], "energy_above_that_mixture_meV_per_atom": 34}, "structure": {"cell": {"a": 5.614, "b": 15.261, "c": 7.986}, "sites": [["Y", "8f", 0, 0.1131, 0.4129], ["Au", "8e", 0.25, 0.4489, 0.25], ["Au", "8f", 0, 0.1846, 0.0301], ["Zn", "4a", 0, 0, 0], ["Zn", "8e", 0.25, 0.2762, 0.25]], "relaxed_in": "r²SCAN", "before_relaxation": {"source": "a calculated one from the Alexandria database", "space_group": "Cmce", "cell": {"a": 5.719, "b": 15.324, "c": 8.046}, "sites": [["Y", "8f", 0, 0.1134, 0.4124], ["Au", "8e", 0.25, 0.4496, 0.25], ["Au", "8f", 0, 0.1835, 0.0304], ["Zn", "4a", 0, 0, 0], ["Zn", "8e", 0.25, 0.2759, 0.25]]}}, "notes_on_the_results": {"notes": ["No lower state came from starting with parallel or opposed spins."]}, "run_times": {"relaxation_and_ground_state": ["The learned potential PET-MAD, first guess at the structure, which DFT may not use (18 atoms): 9 s on 4 vCPUs (AMD EPYC).", "Our DFT code, r²SCAN single point, 2 runs (18 atoms): 28 s (120 k-points, light settings) and 33 s (24 k-points, spin-polarised) on 4 vCPUs (Intel Xeon).", "Our DFT code, r²SCAN single point, 9 runs: from 18 s (18 atoms, 120 k-points, spin-polarised, light settings) to 59 s (36 atoms, 60 k-points, spin-polarised, light settings) on 16 vCPUs (Intel Xeon), summing to 4.8 min.", "Our DFT code, r²SCAN relaxation, 2 runs (18 atoms): 28 s (120 k-points, 5 steps) and 35 s (300 k-points, 4 steps) on 16 vCPUs (Intel Xeon).", "Our DFT code, r²SCAN single point with band energies (18 atoms, 144 k-points, bands at 136 k-points): 57 s on 16 vCPUs (Intel Xeon).", "Our DFT code, r²SCAN single point with density of states (18 atoms, 60 k-points, 480-point k-mesh for the density of states): 25 s on 16 vCPUs (Intel Xeon).", "Our DFT code, r²SCAN+SOC single point with density of states (18 atoms, 60 k-points, 480-point k-mesh for the density of states): 1.7 min on 16 vCPUs (Intel Xeon).", "Together these used 2.4 vCPU-hours."]}}